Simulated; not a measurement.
{"formula": "YAg2O4", "space_group": "C2/c", "property": "dielectric response", "method": {"name": "r²SCAN finite displacements for the vibrations and the Born charges, by forces and Berry phases, and HSE06 perturbation theory for the electronic permittivity, at 0 K, in its magnetic order", "program": "dft", "known_error": "In our tests of this method on magnetic insulators in which HSE06 gave a value, most of them with a U, the electronic permittivity was typically 5% from the measured one (12 crystals, whose mean errors reached 10%), and the static one typically 7% (15, many measured at room temperature, whose mean errors reached 21%), but no tested crystal had a moment on a 4d or 5d metal."}, "notes": ["Perturbation theory here doesn't take r²SCAN with spin, so the electronic permittivity is HSE06's, on the same structure.", "The indices and the reflectance, at normal incidence, hold well below the gap and above the vibrations, and the polarisability is by Clausius and Mossotti's relation. A single permittivity is a mean over directions, and the single index and the reflectance follow from the mean electronic permittivity. The principal indices are listed lowest first, and the birefringence is their spread.", "Tensors have x along a and y in the plane of a and b, and a Born tensor is that of the atom at its site's listed position, with a row for each direction of the field. An element's sites are numbered in the structure's order.", "The listed frequencies are harmonic, at Γ and transverse, with each degenerate set given once. Stability away from Γ wasn't calculated.", "The remaining notes are on the crystal's structure and ground state.", "r²SCAN can choose the wrong magnetic order, or give one to a crystal that really has none."], "caution": "Some of these results are doubtful; see the notes after them.", "structure": {"cell": {"a": 8.176, "b": 10.045, "c": 5.866, "beta": 133.07}, "sites": [["Ag", "4a", 0, 0, 0], ["Ag", "4c", 0.25, 0.25, 0], ["Y", "4e", 0, 0.3751, 0.25], ["O", "8f", 0.1686, 0.1838, 0.2335], ["O", "8f", 0.1842, 0.4288, 0.0798]], "relaxed_in": "r²SCAN", "starting_structure": "a calculated one from the Open Quantum Materials Database"}, "values": {"static_permittivity": 13.9, "electronic_permittivity": 7.16, "ionic_permittivity": 6.72, "refractive_index": 2.68, "principal_refractive_indices": [2.527, 2.643, 2.846], "birefringence": 0.319, "reflectance_below_the_gap": 0.208, "electronic_polarisability_Å3_per_formula_unit": 14.1, "static_permittivity_tensor": [[13.8, 0, -1.1], [0, 14.7, 0], [-1.1, 0, 13.1]], "electronic_permittivity_tensor": [[6.56, 0, -0.27], [0, 8.1, 0], [-0.27, 0, 6.81]], "born_charges_e": [{"site": "Ag1", "mean": 2.09, "tensor": [[1.35, 0.57, 0.63], [0.31, 2.59, -0.23], [0.46, -0.37, 2.34]]}, {"site": "Ag2", "mean": 1.75, "tensor": [[2.43, -0.59, -1.32], [-0.21, 1.91, -0.86], [-1.56, 0.46, 0.9]]}, {"site": "Y", "mean": 4.18, "tensor": [[4.44, 0, -0.33], [0, 3.94, 0], [0.04, 0, 4.15]]}, {"site": "O1", "mean": -2.06, "tensor": [[-2.18, -0.32, 0.69], [-0.28, -1.82, 0.3], [0.39, 0.11, -2.17]]}, {"site": "O2", "mean": -1.95, "tensor": [[-1.93, 0.42, -0.18], [0.48, -2.39, 0.23], [0.14, -0.68, -1.52]]}], "infrared_active_frequencies_cm-1": [104, 124, 131, 133, 140, 147, 154, 157, 171, 194, 206, 207, 335, 344, 374, 402, 404, 443, 448, 467, 528, 543, 554, 579], "permittivity_that_each_adds": [0.02, 0.04, 0.04, 0.08, 0.21, 0.3, 0.04, 0.04, 0.54, 0.29, 0.45, 1.29, 0.54, 0.29, 0.26, 0.58, 0.02, 0.31, 0.17, 0.11, 0.6, 0.44, 0.04, 0.02], "other_optical_frequencies_cm-1": [174, 183, 185, 281, 298, 300, 306, 340, 377, 421, 457, 486, 497, 509, 535], "highest_polar_longitudinal_frequency_cm-1": 621}, "ground_state": {"method": "r²SCAN", "program": "dft", "energy_above_hull_meV_per_atom": 0, "magnetic_order": "antiferromagnetic"}, "notes_on_the_results": {"notes": ["Of the 6.72 that the ions add to the mean permittivity, 1.29 comes from the vibration at 207 cm⁻¹ (kinetic energy 52% Y, 35% Ag and 13% O), 0.60 from that at 528 cm⁻¹ (83% O and 17% Ag) and 0.58 from that at 402 cm⁻¹ (79% O and 21% Ag). The lowest vibration that adds 0.1 or more is at 140 cm⁻¹ (85% Ag and 11% Y), and adds 0.21. The polar vibrations' mean frequency, weighted by what each adds and taken over inverse squares, is 236 cm⁻¹.", "The lowest optical vibration's kinetic energy is 84% Ag and 11% Y, and the highest one's 88% O and 12% Ag.", "Where the gap without exact exchange is narrow or closed, as it is here, HSE06's electronic permittivity can be far off.", "Whether it has a gap depends on its magnetic state, since it is a metal in at least one other that was tried.", "The structure's symmetry forbids piezoelectricity.", "For comparison, the crystal was relaxed again and calculated wholly in PBEsol, with a U of 5 eV on Ag. Its volume there is 0.7% smaller. Its gap on the k-mesh is then 0.47 eV. That gives a mean electronic permittivity of 12.70 and a static one of 19.1, with the lowest vibration at 96 cm⁻¹. That relaxation, and any run in PBEsol with phonons or Berry phases, count in this record's times, but not in its values.", "The remaining notes are on the crystal's structure and ground state.", "Without a U, the gap in r²SCAN of a compound with moments on an open d shell can be several times too narrow."]}, "run_times": {"this_property": ["r²SCAN finite-difference Γ-point phonons with their ground state (28 atoms, 120 k-points, spin-polarised): 44 min on 16 vCPUs (Intel Xeon).", "r²SCAN single point with Berry-phase polarisation, 22 runs (28 atoms, 196 k-points, spin-polarised): 59 s to 3.0 min each on 16 vCPUs, summing to 42 min.", "HSE06 single point (28 atoms, 36 k-points, spin-polarised): 75 s on 16 vCPUs (Intel Xeon).", "HSE06 DFPT permittivity and Born charges with their ground state (28 atoms, 36 k-points, further k-points of its own for the field's response, spin-polarised): 35 min on 32 vCPUs (Intel Xeon).", "PBEsol+U single point, 2 runs (28 atoms, 36 k-points, spin-polarised): 53 to 63 s each on 4 vCPUs (Intel Xeon).", "PBEsol+U single point, 2 runs (28 atoms, spin-polarised): 28 s (120 k-points) and 42 s (128 k-points) on 16 vCPUs (Intel Xeon).", "PBEsol+U search for the lowest filling of the orbitals (28 atoms, 8 k-points, spin-polarised, light settings): 19 s on 4 vCPUs (Intel Xeon).", "PBEsol+U relaxation (28 atoms, 60 k-points, spin-polarised, 8 steps): 41 s on 16 vCPUs (Intel Xeon).", "PBEsol+U single point with band energies, 3 runs (28 atoms, 120 k-points, spin-polarised): from 33 s (bands at 10 k-points) to 45 s (bands at 35 k-points) on 16 vCPUs (Intel Xeon), summing to 2.0 min.", "PBEsol+U DFPT Γ-point phonons, permittivity and Born charges with their ground state (28 atoms, 120 k-points, 480-point k-mesh for the field's response in a reduced basis, spin-polarised): 86 min on 32 vCPUs (Intel Xeon).", "Together these used 89 vCPU-hours."]}}